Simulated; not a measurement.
{"formula": "Dy4GaSbS9", "space_group": "Aea2", "property": "relaxed structure and ground state", "method": {"name": "LAK", "program": "VASP 6.6.1", "in_general": "The crystal is relaxed with density functional theory in VASP, a plane-wave PAW code, using LAK, a meta-GGA functional, with spin. DFT starts from a learned potential's guess (PET-MAD or PET-OMat) where that lies near the starting structure, and from the starting structure too where the guess goes far. A few collinear magnetic orders are tried wherever a moment survives, and the relaxation keeps the starting symmetry unless such an order lowers it. All this is at 0 K, for perfectly ordered crystals, without zero-point energy, spin–orbit coupling, a Hubbard U or long-range dispersion forces. VASP gives the energies, forces and stresses, and our own optimiser moves the atoms and the cell, with the stress corrected for the finite cutoff.", "caveats": ["Holding 4f in the core can leave false steps in formation energy against La and Lu, which keep it in the valence. We haven't measured them in LAK. A frozen 4f shell overstates the lanthanides' contraction. In our r²SCAN tests against measured cells, insulators' volumes were typically 2% too large with Pr or Nd and 1 to 2% too small with Dy to Tm, against 0.5% too large with Y, La or Lu.", "Our PAW files hold the 4f electrons of Dy in the core, as those of a trivalent ion, so its 4f moments and levels are left out unless a method treats that shell by name."]}, "notes": ["Dy is calculated as trivalent, with its 4f electrons held in the core, so their moment and levels are left out.", "Holding 4f in the core can leave false steps in formation energy against La and Lu, which keep it in the valence. We haven't measured them in LAK. A frozen 4f shell overstates the lanthanides' contraction. In our r²SCAN tests against measured cells, insulators' volumes were typically 2% too large with Pr or Nd and 1 to 2% too small with Dy to Tm, against 0.5% too large with Y, La or Lu."], "structure": {"cell": {"a": 13.632, "b": 14.065, "c": 14.304}, "sites": [["Dy", "8b", 0.0974, 0.1691, 0], ["Dy", "8b", 0.1042, 0.1091, 0.4566], ["Dy", "8b", 0.1917, 0.1636, 0.7207], ["Dy", "8b", 0.1922, 0.3888, 0.4927], ["Ga", "8b", 0.0878, 0.3925, 0.2266], ["Sb", "8b", 0.1153, 0.4222, 0.7653], ["S", "4a", 0, 0, 0.0074], ["S", "4a", 0, 0, 0.635], ["S", "8b", 0.0195, 0.1901, 0.8173], ["S", "8b", 0.0715, 0.2555, 0.5733], ["S", "8b", 0.0828, 0.0938, 0.2612], ["S", "8b", 0.0992, 0.4106, 0.9364], ["S", "8b", 0.1861, 0.2985, 0.1329], ["S", "8b", 0.1957, 0.4823, 0.3152], ["S", "8b", 0.2445, 0.2295, 0.3896], ["S", "8b", 0.245, 0.0572, 0.0712]], "relaxed_in": "LAK", "starting_structure": "a measured one from the Crystallography Open Database", "before_relaxation": {"space_group": "Aea2", "cell": {"a": 13.476, "b": 13.81, "c": 14.011}, "sites": [["Dy", "8b", 0.1007, 0.1714, 0], ["Dy", "8b", 0.1037, 0.1111, 0.448], ["Dy", "8b", 0.183, 0.1655, 0.717], ["Dy", "8b", 0.1869, 0.3905, 0.4901], ["Ga", "8b", 0.0917, 0.3945, 0.2268], ["Sb", "8b", 0.113, 0.4199, 0.7597], ["S", "4a", 0, 0, 0.0085], ["S", "4a", 0, 0, 0.6344], ["S", "8b", 0.0104, 0.1956, 0.8212], ["S", "8b", 0.0681, 0.2534, 0.5738], ["S", "8b", 0.0818, 0.0944, 0.2499], ["S", "8b", 0.0991, 0.4103, 0.9335], ["S", "8b", 0.1902, 0.301, 0.1311], ["S", "8b", 0.1966, 0.4888, 0.3156], ["S", "8b", 0.2453, 0.2338, 0.3845], ["S", "8b", 0.2485, 0.0574, 0.0693]]}}, "values": {"volume_Å3_per_atom": 22.85, "density_g_per_cm3": 5.47, "formation_energy_eV_per_atom": -1.775, "band_gap_eV": 2.87, "least_direct_gap_eV": 2.89, "magnetic_order_without_4f_moments": "none"}, "measured": ["Measured at an unlisted temperature: a = 13.476 Å, b = 13.810 Å and c = 14.011 Å (Chen et al., Journal of the American Chemical Society, 2011; COD 4105843). The relaxed volume is 5.2% larger. In the measured cell, the relaxed fractional coordinates put every atom within 0.17 Å of its measured place."], "notes_on_the_results": {"notes": ["Relaxed Dy₄GaSbS₉: space group Aea2, 60 atoms in the primitive cell, 22.85 Å³ per atom, 5.47 g/cm³", "Neighbours: Dy1 has 7 S (6 at 2.73 to 2.90 and 1 at 3.52 Å) [2 more S at 3.89 to 3.96 Å]. Dy2 has 7 S (6 at 2.69 to 2.82 and 1 at 3.30 Å) [2 more S at 3.84 to 3.85 Å]. Dy3 has 8 S (7 at 2.73 to 3.28 and 1 at 3.69 Å). Dy4 has 7 S at 2.72 to 3.06 Å. Ga has 4 S at 2.27 to 2.33 Å [GaS₄ tetrahedron, angles 105 to 114°]. Sb has 4 S at 2.45 to 2.80 Å [SbS₄, all to one side, with angles of 81 to 161°]. S1 has 4 Dy (2 at 2.73 and 2 at 3.06 Å, the nearest two 176° apart). S2 has 2 Ga at 2.33 Å (112° apart) and 4 Dy (2 at 3.30 and 2 at 3.69 Å). S3 has 1 Ga at 2.27 Å and 2 Dy at 2.75 and 2.84 Å. S4 has 4 Dy at 2.69 to 2.97 Å. S5 has 2 Sb at 2.45 and 2.71 Å and 2 Dy at 2.82 and 3.28 Å. S6 has 1 Sb at 2.46 Å and 4 Dy (3 at 2.80 to 2.97 and 1 at 3.52 Å). S7 has 1 Ga at 2.31 Å and 3 Dy (1 at 2.82 and 2 at 2.90 Å). S8 has 1 Ga at 2.32 Å, 1 Sb at 2.80 Å and 2 Dy at 2.86 and 2.89 Å. S9 and S10 have 4 Dy at 2.72 to 2.80 Å. The shortest Dy–Sb distance is 3.80 Å, Sb–Sb 3.83 Å, Ga–Ga 3.86 Å and Dy–Ga 3.89 Å.", "Formation energy: −1.775 eV per atom, from hcp Dy (space group P6_3/mmc, with weak ferromagnetic 5d moments in LAK), α-Ga (space group Cmce), rhombohedral Sb (space group R-3m) and orthorhombic S₈ (space group Fddd).", "Magnetism: no moments survive from a start with parallel spins. Dy's 4f moment is left out, since its 4f electrons are held in the core.", "Band gap (LAK): 2.87 eV, indirect, from a point near k = (0.35, 0.02, 0) to the zone-boundary point k = (0, 0, 1). The least direct gap is 2.89 eV, at the zone-boundary point k = (0, 0, 1). Here k is in the reciprocal axes of the conventional cell."]}, "run_times": {"this_calculation": ["The learned potential PET-OMat, first guess at the structure, which DFT may not use (60 atoms): 9 s on 4 vCPUs (Intel Xeon).", "VASP, LAK single point, 2 runs (60 atoms): 21 min (4 k-points, spin-polarised, light settings) and 33 min (3×3×3 k-mesh) on 16 vCPUs (AMD EPYC).", "The learned potential PET-OMat, finite-difference Hessian to precondition DFT's relaxation (60 atoms): 17 s on 4 vCPUs (Intel Xeon).", "VASP, LAK relaxation (60 atoms, 4 k-points, 12 steps): 92 min on 16 vCPUs (AMD EPYC).", "VASP, LAK single point with band energies (60 atoms, 8 k-points, bands at 60 k-points): 2.6 h on 16 vCPUs (AMD EPYC).", "Together these used 81 vCPU-hours."]}}